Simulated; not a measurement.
{"formula": "MgIn2GeO6", "space_group": "R3", "property": "band gap", "method": {"name": "HSE06, without phonons or spin–orbit coupling, but for the values that name the coupling", "program": "dft", "known_error": "In our tests on 31 oxides and halides of Zn, Cd, Ga, In, Ge, Sn or Sb, HSE06's gap was nearly always narrower than the measured one, by 0.55 eV on average."}, "notes": ["HSE06's band edges were sought on its k-mesh, at points where the ground state's bands lie at or near their edges, and where its own levels pointed to a narrower gap. So a place that symmetry doesn't fix is usually taken from those bands, and is only rough.", "Coordinates of k are in the reciprocal axes of the conventional cell."], "structure": {"cell": {"a": 5.249, "c": 13.837}, "sites": [["Mg", "3a", 0, 0, 0], ["In", "3a", 0, 0, 0.2176], ["In", "3a", 0, 0, 0.721], ["Ge", "3a", 0, 0, 0.5081], ["O", "9b", 0.0279, 0.7296, 0.5987], ["O", "9b", 0.0505, 0.3363, 0.1054]], "relaxed_in": "r²SCAN", "starting_structure": "a calculated one from the Alexandria database"}, "values": {"band_gap_eV": 3.76, "gap_type": "indirect", "valence_top_at": "near k = (0.26, −0.11, 0.14)", "conduction_bottom_at": "Γ", "least_direct_gap_eV": 3.79, "least_direct_gap_at": "Γ", "band_gap_with_spin_orbit_eV": 3.76}, "ground_state": {"method": "r²SCAN", "program": "dft", "energy_above_hull_meV_per_atom": 42, "band_gap_eV": 2.77, "magnetic_order": "none"}, "notes_on_the_results": {"notes": ["Spin–orbit coupling doesn't change the gap in r²SCAN on this structure, and so is taken not to change HSE06's."]}, "run_times": {"this_property": ["HSE06 single point with band energies (10 atoms, 98 k-points, bands at 3 k-points): 19 s on 16 vCPUs (AMD EPYC).", "r²SCAN+SOC single point with band energies (10 atoms, 98 k-points, with a search for the band edges over many further k-points): 13 s on 16 vCPUs (AMD EPYC).", "Together these used 8.5 vCPU-minutes.", "Of these, the runs added for a study of the band edges with spin–orbit coupling (methods run: r²SCAN+SOC) used 3.5 vCPU-minutes.", "A calculation may also rest on runs that weren't added for it."]}}